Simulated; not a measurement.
{"formula": "Dy2Sb5", "space_group": "P2_1/m", "property": "orbital make-up of the electronic states", "method": {"name": "r²SCAN+rVV10, with Löwdin's projections of the states", "program": "our DFT code", "known_error": "In our tests on 61 crystals, our DFT code and VASP agreed within 0.05 eV on a centre and 1 point on a share nine times in ten, but another choice of orbitals often changes a share by 10 to 60% of itself, and typically moves a centre by 0.1 eV, or by 0.3 for an early metal's d and 0.7 for a metal's p."}, "notes": ["Our DFT code projects the states on free atoms' orbitals, made orthogonal by Löwdin's method, and our own script averages over energy, so counts and shares are approximate.", "A shell's centre is the mean energy of the middle 80% of its filled states, over all its element's atoms, and its marks are the means around their 10% and 90% points. Its count includes its share of the bonds, so a formally empty shell has one too.", "Energies are from the Fermi level, and states are counted down to −17 eV. A shell may have gaps between its marks, so its centre is a mean and needn't be a level. Weight in a distant band can pull a mark far out, and the centre too.", "Densities of states are of both spins, and are converged to about 5%, except beside narrow peaks and in dips. Those at the Fermi level are averaged over about 0.1 eV, so beside a steep edge they take in its tail.", "The rest of the states lies in shells that aren't named, such as most elements' outer s, or in no orbital, as between the atoms. Most metals' empty p shells aren't projected on, so their neighbours' counts and shares take in part of that weight.", "The d shell of Dy is wide enough to take in part of the neighbours' states, so its weight in the filled states and at the Fermi level can be too high.", "These states are calculated without spin–orbit coupling, which would split Sb 5p.", "The remaining notes are on the crystal's structure and ground state.", "Dy is calculated as trivalent, with its 4f electrons held in the core, so their moment and levels are left out. Its PAW file is pslibrary's, regenerated with an added f projector that was set by agreement with VASP.", "The ground state's values with spin–orbit coupling are our DFT code's without it, plus the changes that VASP finds in r²SCAN, since our DFT code can't add it with our PAW files that hold 4f electrons in the core."], "values": {"filled_shells": {"Dy 5d": {"electrons_per_atom": 2.2, "centre_eV": -2.61, "lower_mark_eV": null, "upper_mark_eV": -0.8}, "Sb 5s": {"electrons_per_atom": 1.6, "centre_eV": -9.31, "lower_mark_eV": -11.7, "upper_mark_eV": -4.8}, "Sb 5p": {"electrons_per_atom": 3.4, "centre_eV": -2.84, "lower_mark_eV": -6.6, "upper_mark_eV": -0.9}}, "states_at_the_fermi_level_per_eV_per_atom": 0.22, "mean_states_per_eV_per_atom_in_ranges_from_the_fermi_level": {"−1.5 to 0 eV": 0.55, "−0.3 to 0 eV": 0.21, "0 to 0.3 eV": 0.21, "0 to 1.5 eV": 0.32}, "shares_at_the_fermi_level_percent": {"Sb 5p": 67, "Dy 5d": 20, "Sb 5s": 9, "the rest": 4}, "states_at_the_fermi_level_per_eV_per_atom_of_its_element": {"Dy 5d": 0.15, "Sb 5s": 0.026, "Sb 5p": 0.2}}, "structure": {"cell": {"a": 13.093, "b": 4.187, "c": 14.663, "beta": 102.5}, "sites": [["Dy", "2e", 0.0475, 0.25, 0.3626], ["Dy", "2e", 0.3313, 0.25, 0.5777], ["Dy", "2e", 0.3385, 0.25, 0.8547], ["Dy", "2e", 0.608, 0.25, 0.7715], ["Sb", "2e", 0.0284, 0.25, 0.0997], ["Sb", "2e", 0.1389, 0.25, 0.6765], ["Sb", "2e", 0.2792, 0.25, 0.0589], ["Sb", "2e", 0.287, 0.25, 0.3487], ["Sb", "2e", 0.5747, 0.25, 0.2654], ["Sb", "2e", 0.5757, 0.25, 0.5521], ["Sb", "2e", 0.5805, 0.25, 0.9754], ["Sb", "2e", 0.8469, 0.25, 0.1752], ["Sb", "2e", 0.8571, 0.25, 0.4809], ["Sb", "2e", 0.8606, 0.25, 0.7786]], "relaxed_in": "r²SCAN+rVV10", "starting_structure": "a calculated one from the Materials Project"}, "ground_state": {"method": "r²SCAN+rVV10", "program": "our DFT code", "energy_above_hull_meV_per_atom": 13, "magnetic_order_without_4f_moments": "none"}, "notes_on_the_results": {"notes": ["Part of Dy 5d lies far down, among the s bands, which pull its lower mark down to −8.5 eV, so that isn't given as a value.", "Within 1.5 eV of the Fermi level the density of states, per eV and atom and averaged over about 0.1 eV, is highest (0.88) at −1.15 eV. Within 1.5 eV of the Fermi level it is lowest (0.18) at +0.10 eV."]}, "run_times": {"this_property": ["Our DFT code, r²SCAN+rVV10 single point with density of states (28 atoms, 81 k-points, 480-point k-mesh for the density of states): 4.4 min on 16 vCPUs (AMD EPYC)."]}}